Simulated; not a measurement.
{"formula": "Y4SiPS2", "space_group": "P2/m", "property": "optical response and colour of a metal", "method": {"name": "r²SCAN", "program": "dft", "known_error": "In our tests on 21 metals, its reflectance near 633 nm missed the measured one by 4 percentage points in the median, but by 19 to 28 in copper, TiN and AuAl₂, and in an earlier test by 38 in VN."}, "notes": ["The spectrum is that of independent particles, without local fields or spin–orbit coupling. The free electrons' damping isn't calculated, but taken as 0.1 eV. The transitions between bands are smeared by 0.1 eV, and their lifetimes, which would smooth peaks and dips, are left out.", "A reflectance is a flat surface's at normal incidence, and the colour is that of its mirror reflection in daylight. They and ε are means over polarisations. The film is free-standing and has that mean ε, and the sunlight is AM1.5G. The sphere is far smaller than the wavelength, and a value for a range is a mean over photon energy.", "The lowest plasmon is taken as the first energy at which ε₁ rises through zero with an ε₂ under 2, or under 5 if that zero is sharp. The strongest peak of energy loss can lie far higher. Over 8 eV ε₁ often grazes zero, so the plasmon can be many eV wide, and another zero could have counted. Its energy hasn't been tested against measurement."], "values": {"unscreened_plasma_energy_of_free_electrons_eV": 3.9, "least_unscreened_plasma_energy_over_polarisations_eV": 3.82, "polarisation_of_plasmon_and_onset": "none, as they are those of the mean ε", "lowest_plasmon_eV": 16.76, "interband_onset_eV": null, "reflectance_percent": {"450 nm": 29, "550 nm": 30, "633 nm": 32, "650 nm": 32}, "permittivity_at_633_nm": {"ε1": 4.8, "ε2": 7.9}, "interband_ε2": {"0.5 eV": 2.6, "0.75 eV": 1.6, "1 eV": 2.6, "1.25 eV": 3.6, "1.5 eV": 6.8, "2 eV": 7.6, "3 eV": 7.5, "5 eV": 6.7}, "colour_CIELAB": {"L*": 62, "a*": 1, "b*": 2, "C*": 2}, "sunlight_absorbed_by_an_opaque_piece_percent": 63, "daylight_through_a_10_nm_film_percent": 50, "width_of_hyperbolic_range_eV": 0.0, "absorption_of_a_small_sphere_in_water_um2_per_um3": {"400 to 700 nm": 15, "700 to 1350 nm": 12}, "mean_interband_ε2_from_800_to_2500_nm": 3.2}, "structure": {"cell": {"a": 6.94, "b": 4.009, "c": 6.945, "beta": 109.49}, "sites": [["Y", "2m", 0.2415, 0, 0.7475], ["Y", "2n", 0.2441, 0.5, 0.2485], ["Si", "1a", 0, 0, 0], ["P", "1f", 0, 0.5, 0.5], ["S", "1e", 0.5, 0.5, 0], ["S", "1g", 0.5, 0, 0.5]], "relaxed_in": "r²SCAN", "starting_structure": "a calculated one from the Alexandria database"}, "ground_state": {"method": "r²SCAN", "program": "dft", "energy_above_hull_meV_per_atom": 15, "magnetic_order": "none"}, "notes_on_the_results": {"notes": ["The free electrons' plasma energy is 3.90 eV (4.0 at 9° from c, 3.9 along b and 3.8 nearly perpendicular to the bc plane). The mean ε₁ first rises through zero at 1.10 eV, but with an ε₂ of 4.2 that is too damped to count as a plasmon. With such a loss a zero counts only if its width is under a fifth of its energy, and this one's width is 0.35 eV. The lowest zero that is sharp, or has little loss, is the plasmon at 16.76 eV.", "Up to 8 eV, the mean ε₂ of the transitions between bands has local peaks of 7.8 at 1.8 eV, 7.7 at 3.2 eV and 7.4 at 5.8 eV. It is already over 1 at 0.3 eV, the lowest energy that is looked at, so no onset is given. A clear window, in which it stays under 1 just above the plasmon, is looked for only where the plasmon lies under 5 eV.", "At 633 nm, depending on the polarisation, the reflectance runs from 31 to 34%, a contrast of 3 points.", "Between 0.5 and 5 eV, a small sphere of it in water absorbs with its most prominent peak at 0.98 eV, where its cross-section for each volume is 31 μm² per μm³ and ε is −3.6 + 2.6i for the polarisation that absorbs most. By 5 eV that cross-section has risen further, to 41. The sphere's plasmon needs ε₁ near −3.5 and a small ε₂.", "From 6.68 eV to 7.50 eV, ε₁ is negative for one polarisation and positive for another, and that is the widest of several such stretches. But to count as hyperbolic it has to be larger in size than ε₂ in both, and no such range is 0.05 eV wide. Within that stretch it comes nearest at 7.22 eV, where ε is −1.1 + 6.9i along c and 1.1 + 7.0i perpendicular to the bc plane."]}, "run_times": {"this_property": ["r²SCAN single point with independent-particle optics (8 atoms, 336 k-points, 168-point k-mesh for the optics, 106 bands, k·p interpolation between the k-points): 83 s on 4 vCPUs (AMD EPYC)."]}}